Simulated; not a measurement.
{"formula": "MnSn2", "space_group": "I4/mcm", "property": "optical response and colour of a metal", "method": {"name": "r²SCAN", "program": "dft", "known_error": "In our tests on 21 metals, its reflectance near 633 nm missed the measured one by 4 percentage points in the median, but by 19 to 28 in copper, TiN and AuAl₂, and in an earlier test by 38 in VN."}, "notes": ["The spectrum is that of independent particles, without local fields or spin–orbit coupling. The free electrons' damping isn't calculated, but taken as 0.1 eV. The transitions between bands are smeared by 0.1 eV, and their lifetimes, which would smooth peaks and dips, are left out.", "A reflectance is a flat surface's at normal incidence, and the colour is that of its mirror reflection in daylight. They and ε are means over polarisations. The film is free-standing and has that mean ε, and the sunlight is AM1.5G. The sphere is far smaller than the wavelength, and a value for a range is a mean over photon energy. The dip is the lowest clear local minimum from 390 to 750 nm, and its place is only rough.", "These are the figures of the magnetic order that is given, and can change much with that order. The plasma energy and colour can be far off if the moments are false. Its magnetic order, with its orbitals, has less symmetry than the structure, and so adds to any difference between polarisations. Domains, or warmth, would average that part out.", "The lowest plasmon is taken as the first energy at which ε₁ rises through zero with an ε₂ under 2, or under 5 if that zero is sharp. The strongest peak of energy loss can lie far higher. Over 8 eV ε₁ often grazes zero, so the plasmon can be many eV wide, and another zero could have counted. Its energy hasn't been tested against measurement.", "The remaining notes are on the crystal's structure and ground state.", "r²SCAN puts grey tin, the reference for Sn, about 0.1 eV per atom too far below white tin, the metal (against the real difference in Mehl et al., arXiv:2010.07168). So a metal's formation energy can be about 0.1 eV too high for each Sn atom, as our fit to measured intermetallics also finds, with a wide scatter. That changes its energy above the hull only where elemental Sn is a competing phase.", "r²SCAN can give a metal moments that are too large, or that the real one lacks, and can choose the wrong order.", "r²SCAN's large moments on Mn made several metals' volumes over 5% too large in our tests."], "caution": "The crystal's structure or ground state is in some doubt; see the notes after the results.", "values": {"unscreened_plasma_energy_of_free_electrons_eV": 3.98, "least_unscreened_plasma_energy_over_polarisations_eV": 3.06, "polarisation_of_plasmon_and_onset": "across c", "lowest_plasmon_eV": 14.72, "interband_onset_eV": null, "reflectance_percent": {"450 nm": 61, "550 nm": 67, "633 nm": 70, "650 nm": 70}, "permittivity_at_633_nm": {"ε1": -14, "ε2": 31}, "dip_in_reflectance": {"wavelength_nm": 450, "reflectance_percent": 61}, "interband_ε2": {"0.5 eV": 116, "0.75 eV": 78, "1 eV": 63, "1.25 eV": 52, "1.5 eV": 47, "2 eV": 30, "3 eV": 19, "5 eV": 6.8}, "plasmonic_quality_−ε1/ε2_at_633_nm": 0.47, "colour_CIELAB": {"L*": 85, "a*": 0, "b*": 5, "C*": 5}, "sunlight_absorbed_by_an_opaque_piece_percent": 31, "daylight_through_a_10_nm_film_percent": 15, "width_of_hyperbolic_range_eV": 0.0, "absorption_of_a_small_sphere_in_water_um2_per_um3": {"400 to 700 nm": 11, "700 to 1350 nm": 2.9}, "mean_interband_ε2_from_800_to_2500_nm": 67}, "structure": {"cell": {"a": 6.734, "c": 5.577}, "sites": [["Mn", "4a", 0, 0, 0.25], ["Sn", "8h", 0.1656, 0.6656, 0]], "relaxed_in": "r²SCAN", "starting_structure": "a measured one from the Crystallography Open Database"}, "ground_state": {"method": "r²SCAN", "program": "dft", "energy_above_hull_meV_per_atom": 49, "magnetic_order": "antiferromagnetic"}, "notes_on_the_results": {"notes": ["The free electrons' plasma energy is 3.98 eV (4.4 across c and 3.1 along c). The plasmon is given for light polarised across c, where the crystal conducts best. With the transitions between bands, the lowest plasmon lies at 14.72 eV, where that polarisation's ε₁ rises through zero and ε₂, with the free electrons' part, is 0.34.", "For light polarised across c, the ε₂ of the transitions between bands is already over 1 at 0.3 eV, the lowest energy that is looked at, so no onset is given. A clear window, in which it stays under 1 just above the plasmon, is looked for only where the plasmon lies under 5 eV.", "At 633 nm, depending on the polarisation, it reflects 68% across c and 72% along c, a contrast of 4 points.", "The absorption of a small sphere of it in water has no strong, clear peak between 0.5 and 5 eV, but rises to 60 μm² per μm³ by 5 eV. The sphere's plasmon needs ε₁ near −3.5 and a small ε₂.", "From 0.3 eV, the lowest energy that is looked at, to 0.99 eV, ε₁ is negative for one polarisation and positive for another. But to count as hyperbolic it has to be larger in size than ε₂ in both, and no such range is 0.05 eV wide. Within that stretch it comes nearest at 0.33 eV, where ε is −67 + 180i across c and 15 + 169i along c.", "The remaining notes are on the crystal's structure and ground state.", "Its volume ends 6% larger than in the measured structure from which it began, which is beyond the usual error.", "In its magnetic order, a distortion shifts atoms by up to 0.03 Å, which is averaged out in the structure that is given."]}, "run_times": {"this_property": ["r²SCAN single point with independent-particle optics (24 atoms, 192 k-points, 183 empty bands, spin-polarised): 4.7 h on 16 vCPUs (AMD EPYC)."]}}